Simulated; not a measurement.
{"title": "Infrared bands before and after a step. First ligand exchange, on amorphous SiO₂ with 4.1 OH per nm²: Si(nPr)(OMe)₃ binds at O–H and loses nPr as C₃H₈", "sort": "first ligand exchange", "process": "Steps of this sort occur in an inhibitor's adsorption for area-selective deposition. These molecules and this surface are one of many combinations that were calculated for comparison, and need not be a working process.", "equation": "O–H* + Si(nPr)(OMe)₃ → O–Si(OMe)₃* + C₃H₈", "notation": "A star marks what is bound to the surface. nPr is propyl and OMe is methoxo.", "surface": "amorphous SiO₂ with 4.1 OH per nm²", "molecules": ["Si(nPr)(OMe)₃, trimethoxy(propyl)silane", "C₃H₈, propane"], "series": [{"series": "on several surfaces: Si(nPr)(OMe)₃ binds at X–H and loses nPr as C₃H₈", "what_changes": "the surface", "here": "amorphous SiO₂ with 4.1 OH per nm²"}, {"series": "on amorphous SiO₂ with 4.1 OH per nm²: Si(OMe)₃L binds at O–H and loses L as HL", "what_changes": "the ligand L", "here": "nPr"}, {"series": "on amorphous SiO₂ with 4.1 OH per nm²: a precursor of Si binds at O–H and loses nPr as C₃H₈", "what_changes": "the rest of the precursor", "here": "Si(nPr)(OMe)₃"}, {"series": "on amorphous SiO₂ with 4.1 OH per nm²: Si(nPr)(OMe)₃ binds at O–H and loses L as HL", "what_changes": "which ligand L reacts", "here": "nPr"}], "method": {"structures": "The slab was cut from a glass that the learned potential PET-MAD-S 1.6 quenched from the melt, and that r²SCAN+rVV10 relaxed to zero stress. Its lower part is held, and the cut bonds there are capped with H or OH. That potential chose which silanols to condense, and annealed the top, and r²SCAN+rVV10 then chose among several forms. This is one patch of 1.5 nm² of one glass, whose sites differ from each other and from other patches'. It has strained small rings, and hollows about 5 Å deep. A learned potential (or in a few steps a rule) proposed the step's product, and r²SCAN+rVV10 in our DFT code relaxed it and the surface before the step. Lower forms may exist. The periodic cell is 12.05 by 12.04 Å at 91°, with about 10 Å of vacuum along z. For this record each method relaxed all but the 34 held atoms again, in that same cell, by our quasi-Newton optimiser on VASP's forces, to 0.015 eV/Å unless a doubt says otherwise.", "dft": "Plane-wave PAW DFT in VASP 6.6.1, with a cutoff of 520 eV, the Γ point alone, Gaussian smearing of 0.01 eV, a dipole correction, and no spin unless a note says so. A value is r²SCAN+rVV10's unless it names another method.", "vibrations": "Each method's force constants are from central differences of its forces, at ±0.03 Å, or ±0.015 Å for an H on C, N, O, F or another H. Only the atoms whose positions are listed move: the added and the reacting groups, some other groups whose bond to H the step stretches, shortens or turns, and some of the atoms that hold them. The others are held in place, and atoms that a translation of the slab relates share their constants.", "bands": "A band gathers nearby modes with one assignment, and gives their summed intensity and their mean wavenumber, weighted by the intensities of r²SCAN+rVV10's modes. Another method's modes, and those with every moving H replaced by D, are matched by overlap, and left out where that is poor. Modes under 300 cm⁻¹ aren't given, nor the slab's own, nor most that are dark because like groups move out of phase. A band's coupling is the kinetic energy that the held neighbours would have as free masses, as a share of its own. It's stated from 4%, where the band is less sure, and the band is left out from 8%, or from 30% for a ligand's own motion. Some that are given still lie among the slab's own phonons, and would mix with them.", "assignments": "Our code makes the assignments, by each bond's share of the potential energy and the bends' kinetic energies. Shares are rough for bends, and for bonds in a ring or a bridge, so a name with a share under half is unsure too. “On” lists a group's bonded neighbours, and a dash says nothing of a bond's order. Symmetric and antisymmetric compare a bridge's bonds to like atoms, and otherwise the like bonds of the atom that is named first. A skeletal bend changes the directions of the named atom's bonds to heavy atoms. Its share is scaled down above 1100 cm⁻¹, where such motion is mostly recoil. A group is called hydrogen-bonded if its H points towards a C, N, O or F within 2.2 Å, and weakly so within 2.6 Å. Those limits are 2.3 and 2.9 Å for a heavier chalcogen or halogen, and 1.8 and 2.05 Å for a hydride. A force constant is the Cartesian one between the bond's two atoms, along the bond, and not a valence one.", "intensities": "An intensity is the usual double-harmonic one, per mole of cells, for only the named directions of the field. The normal one is from the slope of the whole cell's dipole, so it includes the slab's screening, and is that for a field in the vacuum. That slope is found from the forces in fields of ±0.1 V/Å in PBEsol, and otherwise from the displacements. The in-plane one sums both directions, from PBEsol's Born charges by perturbation theory, with no dipole correction. These are rough on so few k-points, and what their sum misses zero by is taken off the slab's own heavy atoms. ", "anharmonicity": "“With anharmonicity” is an estimate for stretches of H, which takes each bond as a Morse oscillator whose exponent is from DFT's forces at ±0.06 Å, with one exponent for all of a carbon's H. It's rough for hydrogen-bonded groups."}, "known_errors": ["Against 27 measured bands of groups on oxides and nitrides, mostly as powders or films, r²SCAN+rVV10's wavenumbers (with anharmonicity for stretches of H, and otherwise harmonic) are a median 1.5% off, or 27 cm⁻¹, with 11 too high. 25 are within 6%, and the worst is 9% off. Of 24 differences of 20 cm⁻¹ or more between like bands, 19 have the right sign, and their median error is 60%. 2 more measured bands couldn't be matched with a calculated one. 1 hadn't finished, and couldn't turn the verdict. That missed our marks, which were a median of 2.5%, nine in ten within 6%, four signs in five, and differences to 50%.", "Intensities weren't checked on surfaces. In 21 measured bands of 8 small gases, r²SCAN+rVV10's are a median 18% off, and lie between 0.7 and 1.6 times the measured ones, which are themselves unsure by 10 to 20%.", "The former's intensities of over 10 km/mol changed by a median of under 1% (at most 87%).", "The former's intensities of over 10 km/mol changed by a median 3% (at most 25%).", "Wavenumbers are unscaled, and are for this one structure at rest, with its periodic images moving in phase. Overtones, Fermi resonances, line widths, temperature, other conformers and sites, and coupling to groups that are held are all left out."], "before_the_step": {"moving_atoms": "Si₄H₄O₄", "modes_given": "13 of 36", "bands": [{"assignment": "O–H stretch of OH on Si", "at": "O92 O100", "modes": 2, "harmonic_per_cm": {"r²SCAN+rVV10": 3843, "rev-vdW-DF2": 3716, "PBEsol": 3743}, "range_per_cm": [3831, 3861], "by_field_per_cm": {"normal": 3859, "in_plane": 3835}, "with_anharmonicity_per_cm": 3657, "harmonic_with_D_per_cm": 2799, "bond_Å": {"r²SCAN+rVV10": 0.959, "rev-vdW-DF2": 0.97, "PBEsol": 0.97}, "force_constant_eV_per_Å2": 50.8}, {"assignment": "O–H stretch of hydrogen-bonded OH on Si", "at": "O96", "modes": 1, "harmonic_per_cm": {"r²SCAN+rVV10": 3604, "rev-vdW-DF2": 3445, "PBEsol": 3364}, "with_anharmonicity_per_cm": 3388, "harmonic_with_D_per_cm": 2624, "bond_Å": {"r²SCAN+rVV10": 0.972, "rev-vdW-DF2": 0.985, "PBEsol": 0.991}, "force_constant_eV_per_Å2": 44.4, "hydrogen_bond": "1.90 Å from H to O"}, {"assignment": "O–H stretch of hydrogen-bonded OH on Si", "at": "O98", "modes": 1, "harmonic_per_cm": {"r²SCAN+rVV10": 3443, "rev-vdW-DF2": 3288, "PBEsol": 3166}, "with_anharmonicity_per_cm": 3197, "harmonic_with_D_per_cm": 2510, "normal_intensity_km_per_mol": {"r²SCAN+rVV10": 0.1, "rev-vdW-DF2": 0.0, "PBEsol": 0.1}, "bond_Å": {"r²SCAN+rVV10": 0.978, "rev-vdW-DF2": 0.992, "PBEsol": 1.0}, "force_constant_eV_per_Å2": 41.0, "hydrogen_bond": "1.68 Å from H to O"}, {"assignment": "bend of OH on Si", "at": "O96", "modes": 1, "harmonic_per_cm": {"r²SCAN+rVV10": 1142, "rev-vdW-DF2": 1143, "PBEsol": 1176}, "harmonic_with_D_per_cm": 856}, {"assignment": "Si–O stretch of OH on Si", "at": "O98", "share_percent": 46, "mixed_with": "bend of OH on Si (33%); motion of the slab's own bonds (20%)", "modes": 1, "harmonic_per_cm": {"r²SCAN+rVV10": 1063, "rev-vdW-DF2": 1039, "PBEsol": 1057}, "normal_intensity_km_per_mol": {"r²SCAN+rVV10": 1.9, "rev-vdW-DF2": 0.0, "PBEsol": 0.0}, "in_plane_intensity_km_per_mol": {"PBEsol": 41}, "bond_Å": {"r²SCAN+rVV10": 1.596, "rev-vdW-DF2": 1.607, "PBEsol": 1.602}, "force_constant_eV_per_Å2": 32.1}, {"assignment": "Si–O stretch of OH on Si", "at": "O92 O96 O98 O100", "share_percent": 73, "mixed_with": "motion of the slab's own bonds (16%)", "modes": 4, "harmonic_per_cm": {"r²SCAN+rVV10": 964, "rev-vdW-DF2": 935, "PBEsol": 944}, "range_per_cm": [917, 998], "by_field_per_cm": {"normal": 992, "in_plane": 952}, "harmonic_with_D_per_cm": 918, "bond_Å": {"r²SCAN+rVV10": 1.621, "rev-vdW-DF2": 1.635, "PBEsol": 1.632}, "force_constant_eV_per_Å2": 27.8}, {"assignment": "bend of OH on Si", "at": "O100", "share_percent": 59, "mixed_with": "motion of the slab's own bonds (23%); Si–O stretch of OH on Si (16%)", "coupling_percent": 5, "modes": 1, "harmonic_per_cm": {"r²SCAN+rVV10": 870, "rev-vdW-DF2": 851, "PBEsol": 853}}, {"assignment": "bend of OH on Si", "at": "O92", "share_percent": 69, "mixed_with": "motion of the slab's own bonds (19%)", "coupling_percent": 5, "modes": 1, "harmonic_per_cm": {"r²SCAN+rVV10": 832, "rev-vdW-DF2": 818, "PBEsol": 814}}, {"assignment": "torsion of OH on Si", "at": "O96", "coupling_percent": 6, "modes": 1, "harmonic_per_cm": {"r²SCAN+rVV10": 504, "rev-vdW-DF2": 508, "PBEsol": 566}, "harmonic_with_D_per_cm": 365}], "strongest_left_out_for_their_coupling": ["torsion of OH on Si"]}, "after_the_step": {"moving_atoms": "Si₅C₃H₁₂O₇", "modes_given": "41 of 81", "bands": [{"assignment": "O–H stretch of hydrogen-bonded OH on Si", "at": "O96", "modes": 1, "harmonic_per_cm": {"r²SCAN+rVV10": 3497, "rev-vdW-DF2": 3324, "PBEsol": 3204}, "with_anharmonicity_per_cm": 3263, "harmonic_with_D_per_cm": 2546, "bond_Å": {"r²SCAN+rVV10": 0.978, "rev-vdW-DF2": 0.992, "PBEsol": 1.001}, "force_constant_eV_per_Å2": 41.6, "hydrogen_bond": "1.81 Å from H to O"}, {"assignment": "O–H stretch of hydrogen-bonded OH on Si", "at": "O98 O100", "modes": 2, "harmonic_per_cm": {"r²SCAN+rVV10": 3391, "rev-vdW-DF2": 3224, "PBEsol": 3090}, "range_per_cm": [3368, 3399], "with_anharmonicity_per_cm": 3136, "harmonic_with_D_per_cm": 2477, "bond_Å": {"r²SCAN+rVV10": 0.981, "rev-vdW-DF2": 0.995, "PBEsol": 1.005}, "force_constant_eV_per_Å2": 40.1, "hydrogen_bond": "1.71 Å from H to O"}, {"assignment": "antisymmetric C–H stretch of CH₃ on O", "at": "C113 C118 C123", "modes": 6, "harmonic_per_cm": {"r²SCAN+rVV10": 3098, "rev-vdW-DF2": 3012, "PBEsol": 3024}, "range_per_cm": [3076, 3132], "by_field_per_cm": {"normal": 3111, "in_plane": 3091}, "with_anharmonicity_per_cm": 2969, "harmonic_with_D_per_cm": 2299, "normal_intensity_km_per_mol": {"r²SCAN+rVV10": 31, "rev-vdW-DF2": 29, "PBEsol": 49}, "in_plane_intensity_km_per_mol": {"PBEsol": 600}, "bond_Å": {"r²SCAN+rVV10": 1.092, "rev-vdW-DF2": 1.101, "PBEsol": 1.103}, "force_constant_eV_per_Å2": 30.2}, {"assignment": "symmetric C–H stretch of CH₃ on O", "at": "C113 C118 C123", "modes": 3, "harmonic_per_cm": {"r²SCAN+rVV10": 3007, "rev-vdW-DF2": 2928, "PBEsol": 2938}, "range_per_cm": [3003, 3016], "by_field_per_cm": {"normal": 3015, "in_plane": 3006}, "with_anharmonicity_per_cm": 2878, "harmonic_with_D_per_cm": 2154, "normal_intensity_km_per_mol": {"r²SCAN+rVV10": 17, "rev-vdW-DF2": 16, "PBEsol": 26}, "in_plane_intensity_km_per_mol": {"PBEsol": 130}, "bond_Å": {"r²SCAN+rVV10": 1.093, "rev-vdW-DF2": 1.102, "PBEsol": 1.104}, "force_constant_eV_per_Å2": 29.9}, {"assignment": "antisymmetric deformation of CH₃ on O", "at": "C113 C118 C123", "modes": 6, "harmonic_per_cm": {"r²SCAN+rVV10": 1489, "rev-vdW-DF2": 1444, "PBEsol": 1427}, "range_per_cm": [1483, 1496], "harmonic_with_D_per_cm": 1074, "normal_intensity_km_per_mol": {"r²SCAN+rVV10": 13, "rev-vdW-DF2": 12, "PBEsol": 17}, "in_plane_intensity_km_per_mol": {"PBEsol": 41}}, {"assignment": "umbrella of CH₃ on O", "at": "C113 C118 C123", "modes": 3, "harmonic_per_cm": {"r²SCAN+rVV10": 1471, "rev-vdW-DF2": 1429, "PBEsol": 1410}, "range_per_cm": [1469, 1474], "harmonic_with_D_per_cm": 1109, "normal_intensity_km_per_mol": {"r²SCAN+rVV10": 2.6, "rev-vdW-DF2": 2.6, "PBEsol": 3.5}, "in_plane_intensity_km_per_mol": {"PBEsol": 14}}, {"assignment": "rock of CH₃ on O", "at": "C113 C118 C123", "modes": 6, "harmonic_per_cm": {"r²SCAN+rVV10": 1202, "rev-vdW-DF2": 1164, "PBEsol": 1161}, "range_per_cm": [1174, 1208], "harmonic_with_D_per_cm": 927, "normal_intensity_km_per_mol": {"r²SCAN+rVV10": 30, "rev-vdW-DF2": 19, "PBEsol": 44}, "in_plane_intensity_km_per_mol": {"PBEsol": 250}}, {"assignment": "bend of OH on Si", "at": "O96", "modes": 1, "harmonic_per_cm": {"r²SCAN+rVV10": 1192, "rev-vdW-DF2": 1200, "PBEsol": 1247}, "harmonic_with_D_per_cm": 877}, {"assignment": "antisymmetric Si–O stretch of O on two Si", "at": "O92", "share_percent": 74, "mixed_with": "O–C stretch of CH₃ on O (17%)", "modes": 1, "harmonic_per_cm": {"r²SCAN+rVV10": 1136, "rev-vdW-DF2": 1098, "PBEsol": 1117}, "harmonic_with_D_per_cm": 1151, "bond_Å": {"r²SCAN+rVV10": 1.615, "rev-vdW-DF2": 1.629, "PBEsol": 1.624}, "force_constant_eV_per_Å2": 26.3}, {"assignment": "O–C stretch of CH₃ on O", "at": "C113 C118 C123", "share_percent": 57, "modes": 3, "harmonic_per_cm": {"r²SCAN+rVV10": 1089, "rev-vdW-DF2": 1059, "PBEsol": 1085}, "range_per_cm": [1066, 1111], "by_field_per_cm": {"normal": 1085, "in_plane": 1091}, "harmonic_with_D_per_cm": 1107, "bond_Å": {"r²SCAN+rVV10": 1.435, "rev-vdW-DF2": 1.442, "PBEsol": 1.432}, "force_constant_eV_per_Å2": 19.7}, {"assignment": "bend of OH on Si", "at": "O98", "share_percent": 45, "mixed_with": "Si–O stretch of OH on Si (30%); motion of the slab's own bonds (16%)", "modes": 1, "harmonic_per_cm": {"r²SCAN+rVV10": 1064, "rev-vdW-DF2": 1049, "PBEsol": 1071}}, {"assignment": "Si–O stretch of OH on Si", "at": "O98 O100", "share_percent": 57, "mixed_with": "bend of OH on Si (22%); motion of the slab's own bonds (18%)", "modes": 2, "harmonic_per_cm": {"r²SCAN+rVV10": 994, "rev-vdW-DF2": 974, "PBEsol": 994}, "range_per_cm": [985, 1001], "by_field_per_cm": {"normal": 1000, "in_plane": 986}, "bond_Å": {"r²SCAN+rVV10": 1.607, "rev-vdW-DF2": 1.62, "PBEsol": 1.615}, "force_constant_eV_per_Å2": 29.5}, {"assignment": "Si–O stretch of OH on Si", "at": "O96 O100", "share_percent": 61, "modes": 2, "harmonic_per_cm": {"r²SCAN+rVV10": 940, "rev-vdW-DF2": 917, "PBEsol": 929}, "range_per_cm": [925, 941], "bond_Å": {"r²SCAN+rVV10": 1.624, "rev-vdW-DF2": 1.637, "PBEsol": 1.634}, "force_constant_eV_per_Å2": 26.4}, {"assignment": "antisymmetric Si–O stretch of O on C and Si", "at": "O114 O124", "share_percent": 59, "mixed_with": "O–C stretch of CH₃ on O (33%)", "modes": 1, "harmonic_per_cm": {"r²SCAN+rVV10": 870, "rev-vdW-DF2": 840, "PBEsol": 855}, "harmonic_with_D_per_cm": 826, "bond_Å": {"r²SCAN+rVV10": 1.617, "rev-vdW-DF2": 1.628, "PBEsol": 1.624}, "force_constant_eV_per_Å2": 27.3}, {"assignment": "Si–O stretch of O on C and Si", "at": "O114 O119 O124", "share_percent": 40, "mixed_with": "symmetric Si–O stretch of O on two Si (23%); O–C stretch of CH₃ on O (16%)", "modes": 2, "harmonic_per_cm": {"r²SCAN+rVV10": 813, "rev-vdW-DF2": 784, "PBEsol": 792}, "range_per_cm": [811, 820], "harmonic_with_D_per_cm": 804, "bond_Å": {"r²SCAN+rVV10": 1.628, "rev-vdW-DF2": 1.642, "PBEsol": 1.639}, "force_constant_eV_per_Å2": 25.5}, {"assignment": "symmetric Si–O stretch of O on C and Si", "at": "O114 O119 O124", "share_percent": 43, "mixed_with": "symmetric Si–O stretch of O on two Si (22%); motion of the slab's own bonds (18%)", "coupling_percent": 15, "modes": 1, "harmonic_per_cm": {"r²SCAN+rVV10": 637, "rev-vdW-DF2": 608, "PBEsol": 614}, "harmonic_with_D_per_cm": 622, "normal_intensity_km_per_mol": {"r²SCAN+rVV10": 0.7, "rev-vdW-DF2": 2.8, "PBEsol": 3.1}, "bond_Å": {"r²SCAN+rVV10": 1.625, "rev-vdW-DF2": 1.638, "PBEsol": 1.635}, "force_constant_eV_per_Å2": 26.0}], "strongest_left_out_for_their_coupling": ["skeletal bend at Si on four O", "torsion of OH on Si"]}, "difference_spectrum": {"about": "r²SCAN+rVV10's harmonic spectrum of the moving groups alone, after the step less before, for a field along the normal, with Gaussian lines 20 cm⁻¹ wide at half height. These are its largest peaks above 1030 cm⁻¹ that come from the bands given, each as the km/mol of one line of the same height. A band that only shifts makes a loss beside a gain, though one of the two can be too low or too weak to be listed. Gases aren't included. Nor are any groups that were held, whose intensities can change by as much or more, as an adsorbate screens or turns them.", "peaks": [{"per_cm": 3861, "mostly": "O–H stretch of OH on Si"}, {"per_cm": 3833, "mostly": "O–H stretch of OH on Si"}, {"per_cm": 3604, "mostly": "O–H stretch of hydrogen-bonded OH on Si"}, {"per_cm": 3399, "mostly": "O–H stretch of hydrogen-bonded OH on Si"}, {"per_cm": 3368, "mostly": "O–H stretch of hydrogen-bonded OH on Si"}, {"per_cm": 3111, "mostly": "antisymmetric C–H stretch of CH₃ on O"}, {"per_cm": 3015, "gain": 17, "mostly": "symmetric C–H stretch of CH₃ on O"}, {"per_cm": 1485, "gain": 13, "mostly": "antisymmetric deformation of CH₃ on O"}, {"per_cm": 1196, "mostly": "bend of OH on Si"}, {"per_cm": 1134, "mostly": "antisymmetric Si–O stretch of O on two Si"}, {"per_cm": 1111, "mostly": "O–C stretch of CH₃ on O"}, {"per_cm": 1066, "mostly": "O–C stretch of CH₃ on O"}], "held_groups": "By PBEsol's forces in fields of ±0.1 V/Å, and with each bond as a local mode, the held bonds' stretches' summed normal intensity goes from 22 to 12 km/mol for 2 O–H."}, "run_times": ["r²SCAN+rVV10 relaxation in VASP, after a rough warm-up in PBEsol, 2 runs (101 to 116 atoms): 797 to 1,930 s each on 32 vCPUs (AMD EPYC).", "r²SCAN+rVV10 force constants and dipole derivatives by finite differences in VASP, after a rough warm-up in PBEsol, 18 runs (101 to 116 atoms): 888 to 7,258 s each on 32 vCPUs (AMD EPYC, Intel Xeon).", "rev-vdW-DF2 relaxation in VASP, after a rough warm-up in PBEsol, 2 runs (101 to 116 atoms): 1,492 to 1,794 s each on 16 vCPUs (Intel Xeon).", "rev-vdW-DF2 force constants and dipole derivatives by finite differences in VASP, after a rough warm-up in PBEsol, 13 runs (101 to 116 atoms): 645 to 5,083 s each on 16 vCPUs (AMD EPYC, Intel Xeon).", "PBEsol relaxation in VASP, after a rough warm-up in PBEsol, 2 runs (101 to 116 atoms): 990 to 1,472 s each on 16 vCPUs (AMD EPYC).", "PBEsol force constants and dipole derivatives by finite differences in VASP, after a rough warm-up in PBEsol, 13 runs (101 to 116 atoms): 440 to 2,480 s each on 16 vCPUs (AMD EPYC, Intel Xeon).", "PBEsol Born charges by perturbation theory in VASP, after a rough warm-up in PBEsol, 2 runs (101 to 116 atoms): 2,007 to 3,450 s each on 16 vCPUs (AMD EPYC).", "PBEsol forces in two fields along the normal in VASP, after a rough warm-up in PBEsol, 2 runs (101 to 116 atoms): 307 to 320 s each on 16 vCPUs (AMD EPYC, Intel Xeon)."]}